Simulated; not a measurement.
{"formula": "Ba2SrBi6Ta6O27", "space_group": "Immm", "property": "refractive index and optical absorption", "method": {"name": "r²SCAN with spin–orbit coupling, by independent particles, with the shift that would give HSE06's gap without the coupling, and without excitons, local fields or phonons", "program": "dft", "known_error": "In our tests it missed 15 measured gaps of compounds of Tl, Pb or Bi by 0.4 eV on average, mostly too low, and eight refractive indices were 4% too high."}, "notes": ["Each transition is smeared by 0.1 eV, which limits how well an onset is placed.", "The onsets share the error of HSE06's gap. In our tests on 25 oxides of early transition metals to which it gave 2 to 4 eV, HSE06 missed the measured gap, mostly an edge of absorption, by 0.4 eV on average, and was usually too wide.", "The remaining notes are on the crystal's structure and ground state.", "With spin–orbit coupling a gap in r²SCAN is usually too narrow, so it needn't be nearer the real one than the gap without."], "caution": "The crystal's structure or ground state is in some doubt; see the notes after the results.", "values": {"refractive_index_at_long_wavelengths": 2.28, "electronic_permittivity": 5.22, "refractive_index_at_589_nm": 2.37, "refractive_index_at_589_nm_by_polarisation": {"along a": 2.39, "along b": 2.39, "along c": 2.32}, "birefringence_at_long_wavelengths": 0.069, "birefringence_at_589_nm": 0.077, "abbe_number": 21, "onset_of_direct_absorption_at_1_per_μm_eV": 3.69, "onset_above_band_gap_eV": 0.53, "onset_of_direct_absorption_at_10_per_μm_eV": 4.36, "direct_absorption_at_589_nm_per_μm": 0, "efficiency_of_an_ideal_solar_cell_0.5_μm_thick_by_direct_absorption_percent": 0.6}, "structure": {"cell": {"a": 3.925, "b": 11.78, "c": 24.777}, "sites": [["Ba", "4g", 0, 0.3335, 0], ["Sr", "2a", 0, 0, 0], ["Bi", "4i", 0, 0, 0.1983], ["Bi", "8l", 0, 0.3369, 0.2022], ["Ta", "4i", 0, 0, 0.4106], ["Ta", "8l", 0, 0.3359, 0.4131], ["O", "2c", 0.5, 0.5, 0], ["O", "4h", 0, 0.3307, 0.5], ["O", "4i", 0, 0, 0.3354], ["O", "4j", 0.5, 0, 0.0732], ["O", "4j", 0.5, 0, 0.2505], ["O", "4j", 0.5, 0, 0.4184], ["O", "8l", 0, 0.163, 0.0793], ["O", "8l", 0, 0.1678, 0.2501], ["O", "8l", 0, 0.1677, 0.4169], ["O", "8l", 0, 0.3502, 0.3378]], "relaxed_in": "r²SCAN", "starting_structure": "a calculated one from the Materials Project"}, "ground_state": {"method": "r²SCAN", "program": "dft", "energy_above_hull_meV_per_atom": 19, "magnetic_order": "none"}, "notes_on_the_results": {"notes": ["Every transition is moved up by 0.98 eV, which without the coupling would make the least direct gap 3.87 eV, as in HSE06. The coupling narrows r²SCAN's least direct gap by 0.42 eV, to 2.47 eV, which the shift makes 3.44 eV. It narrows r²SCAN's band gap by 0.42 eV, and the same change turns the 3.58 eV in HSE06 into 3.16 eV. The calculated cell is nearly 3 copies of a smaller one, whose bands it folds together, so the least direct gap here may be an indirect gap of that smaller cell.", "Some polarisation reaches 1 per μm at 3.67 eV, and at 3.76 eV all of them do, a spread of 0.10 eV. By axis, it is first reached at 3.75 eV along a, 3.76 eV along b and 3.67 eV along c.", "Up to 10 eV, the mean ε₂, smoothed by 0.1 eV, has peaks of 6.9 at 6.0 eV and 7.3 at 7.0 eV.", "Sunlight (AM1.5G) offers 1.2 mA/cm² above the band gap of 3.16 eV, of which a film 500 nm thick on a mirror, with no reflection at its front, absorbs 0.2 by direct transitions. With only the radiative loss of a perfect absorber with that gap, a film's efficiency would be 0.6%.", "Without the coupling, by the same functional and shift, absorption would reach 1 per μm at 4.27 eV, which is 0.69 eV above its band gap of 3.58 eV; the spread between polarisations would be 0.28 eV; the index at 589 nm would be 2.32; the Abbe number would be 26.1; a film's efficiency would be 0.0%.", "The remaining notes are on the crystal's structure and ground state.", "The ground state's band edges weren't searched for again with spin–orbit coupling, so its gap with that may be too wide.", "Without spin–orbit coupling, a wide gap in r²SCAN of an oxide of Bi is typically within about 10% of the measured edge of absorption."]}, "run_times": {"this_property": ["r²SCAN single point (42 atoms, 24 k-points): 15 s on 16 vCPUs (Intel Xeon).", "r²SCAN single point (42 atoms, 80 k-points): 57 s on 4 vCPUs (AMD EPYC).", "HSE06 single point with band energies (42 atoms, 20 k-points, bands at 4 k-points): 45 s on 32 vCPUs (AMD EPYC).", "r²SCAN+SOC single point with band energies (42 atoms, 24 k-points, with a search for the band edges over many further k-points): 61 s on 16 vCPUs (AMD EPYC).", "r²SCAN+SOC single point with independent-particle optics (42 atoms, 81 k-points, 648-point k-mesh for the optics, 696 bands): 26 min on 16 vCPUs (AMD EPYC).", "r²SCAN single point with independent-particle optics, 2 runs (42 atoms, 348 bands): 1.7 min (40 k-points, 20-point k-mesh for the optics, k·p interpolation between the k-points) and 3.2 min (81 k-points, 648-point k-mesh for the optics) on 16 vCPUs (AMD EPYC).", "Together these used 9.0 vCPU-hours."]}}